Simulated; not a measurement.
{"formula": "U2Co2Al", "space_group": "P4/mbm", "property": "surface energy and work function", "of": {"face": "(1 1 0)", "terminations": ["U, with 2 Al at 0.82 Å beneath it as cut", "Co, with U2Co2 at 1.40 Å beneath it as cut"]}, "method": {"name": "r²SCAN on a slab", "program": "dft", "known_error": "In our r²SCAN tests on four faces of Fe and Ni, work functions were 0.25 to 1.0 eV too low, and Fe's mean surface energy matched measurement; other magnets' are untested."}, "notes": ["The slab was started in the crystal's magnetic order, and no other was tried at the face.", "Its f electrons can settle in other orbitals than the crystal's, which isn't checked directly. In our tests that moved a metal's surface energy by about 0.1 J/m², and made an oxide's far too high.", "The surface stress is rough: in our test on one face of a metal, it went from 0.8 to 1.9 N/m with the mesh and the thickness.", "The moments are sizes, for each element's outermost atoms, however deep those lie. Each is within a sphere whose radius is about 0.4 of its atom's shortest bond, so a change in that bond at the face changes the value by that alone.", "The cut breaks 17.1 U–Co (2.59 to 2.80 Å), 11.4 Co–Al (2.66 Å), 11.4 U–Al (3.14 Å) and 2.9 U–U (3.26 Å) bonds per nm², for the two new faces together.", "The slab's two sides differ, so its energy and stress are their means, and any pair of numbers is in the order of the terminations.", "The slab is bare and stoichiometric. A learned potential (PET-OMat) chose its cut and starting positions, from which r²SCAN relaxed it, with its middle held. A reconstruction may have been missed, and no other thickness was tried.", "The values leave out spin–orbit coupling.", "The remaining notes are on the crystal's structure and ground state.", "r²SCAN puts the magnetic metals Cr, Fe and Co too low in energy beside many of their compounds, so one that has been made can seem unstable, most of all where that element is among its competing phases.", "A partly filled 5f shell has several states in r²SCAN, and a calculation can end in one that is up to 0.1 eV per atom above the lowest, with another gap and another ranking of the magnetic orders. In our tests, r²SCAN's volumes for metals with moments on uranium ran from 4% too small to 7% too large.", "DFT can miss strong correlation in the 5f bands of uranium, so the real states at the Fermi level may be quite different.", "r²SCAN can give a metal moments that are too large, or that the real one lacks, and can choose the wrong order."], "caution": "The crystal's structure or ground state is in some doubt; see the notes after the results.", "structure": {"cell": {"a": 6.923, "c": 3.584}, "sites": [["U", "4g", 0.1665, 0.6665, 0], ["Co", "4h", 0.3572, 0.8572, 0.5], ["Al", "2b", 0, 0, 0.5]], "relaxed_in": "r²SCAN", "starting_structure": "a calculated one from the Materials Project", "slab": {"atoms": 30, "thickness_A": 14.7, "surface_cell": {"a": 3.58, "b": 9.79, "gamma": 90.0}}}, "values": {"mean_surface_energy_J_per_m2": 1.69, "work_function_eV": [3.14, 4.18], "mean_tensile_surface_stress_averaged_over_directions_N_per_m": 1.4, "outer_atoms_move_out_from_slab_middle_A": [{"U": 0.01}, {"Co": -0.68}], "moment_within_spheres_of_topmost_atoms_μB": [{"U": 2.29, "Co": 0.62}, {"U": 1.97, "Co": 0.97}], "their_moment_within_spheres_in_the_crystal_μB": [{"U": 1.59, "Co": 0.63}, {"U": 1.59, "Co": 0.63}]}, "ground_state": {"method": "r²SCAN", "program": "dft", "energy_above_hull_meV_per_atom": 118, "magnetic_order": "ferrimagnetic"}, "notes_on_the_results": {"notes": ["Another cut of this face gives 1.7 J/m², as the mean of its two sides.", "Another cut of this face gives 1.81 J/m².", "The remaining notes are on the crystal's structure and ground state.", "The ground state's moments on uranium are the spins alone, without the orbital moments that spin–orbit coupling brings. The real moments on uranium, and their order, may be quite different, and in many such metals they vanish.", "Spin–orbit coupling takes the ground state's density of states at the Fermi level from 0.82 to 1.12 per eV per atom. So large a change may come from a sharp peak, and is then unreliable."]}, "run_times": {"this_property": ["The learned potential PET-OMat, first guess at the structure, which DFT may not use (10 atoms): 15 s on 4 vCPUs (AMD EPYC).", "The learned potential PET-OMat, screening and relaxations of candidate slabs, 3 runs (at most 96 atoms): from 41 s (1 face) to 2.5 min (12 faces) on 16 vCPUs, summing to 4.2 min.", "r²SCAN relaxation in a fixed cell, 6 runs (spin-polarised, cell with vacuum): from 3.2 min (40 atoms, 33 k-points, 7 steps) to 8.9 min (50 atoms, 24 k-points, 6 steps) on 16 vCPUs, summing to 32 min.", "r²SCAN single point, 11 runs (spin-polarised): from 52 s (10 atoms, 1,280 k-points) to 6.7 min (60 atoms, 48 k-points, cell with vacuum) on 16 vCPUs, summing to 34 min.", "Together these used 19 vCPU-hours.", "These runs were for 6 cuts of its faces together."]}}